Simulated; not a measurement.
{"formula": "PtF4", "space_group": "Fdd2", "property": "point defect", "of": {"defect": "F vacancy", "site": ["F", "16b", 0.1181, 0.0858, 0.7768]}, "method": {"name": "r²SCAN supercell at one k-point, searched from several starting structures in PBEsol, corrected for its size, and set against HSE06's band edges", "program": "VASP 6.6.1, with our DFT code for the band edges and the permittivity, our DFT code for the search for higher spins, and pydefect 0.10.1 for the correction", "known_error": "Seven anion vacancies' levels were 0.6 eV from measured ones on average; formation energies were 0.5 eV off for Schottky and Frenkel pairs, nearly all in halides, and a like calculation of neutral oxygen vacancies was 0.8 eV off."}, "notes": ["In such a compound of Pt, HSE06's gap may be too wide as well as too narrow, and the levels' depths err with it. The edges' error also passes into the formation energies of charged states, and of those with a shallow or localised carrier.", "The remaining notes are on the crystal's structure and ground state.", "In our tests on compounds of Rh, Ir, Pd, Pt or Au with oxygen or a halogen, the gap in r²SCAN was typically 30 to 50% narrower than HSE06's, which may itself be too wide.", "With spin–orbit coupling a gap in r²SCAN is usually too narrow, so it needn't be nearer the real one than the gap without."], "caution": "Some of these results are doubtful; see the notes after them.", "structure": {"cell": {"a": 9.289, "b": 9.564, "c": 5.739}, "sites": [["Pt", "8a", 0, 0, 0], ["F", "16b", 0.1181, 0.0858, 0.7768], ["F", "16b", 0.1199, 0.0878, 0.2601]], "relaxed_in": "r²SCAN", "starting_structure": "a measured one from the Crystallography Open Database"}, "values": {"host_band_gap_eV": 3.43, "stable_charges": [0, -1], "further_charges_may_be_stable": true, "transition_levels": [{"charges": "0/-1", "above_valence_band_eV": 2.81, "below_conduction_band_eV": 0.62}], "formation_energy_with_fermi_level_at_valence_band_top_eV": {"0": 0.52, "-1": 3.33}, "formation_energy_with_fermi_level_in_mid_gap_eV": 0.52, "growth_for_these_energies": {"favours_the_defect": "most", "chemical_potentials_from_elements_at_0_K_eV": {"F": -1.8}, "in_equilibrium_with": ["elemental Pt"]}, "opposite_growth": {"chemical_potentials_from_elements_at_0_K_eV": {"F": -1.09}, "in_equilibrium_with": ["F₂ gas at 1000 K and 1 bar"], "adds_to_formation_energy_eV": 0.71}, "unpaired_electrons": {"0": 1, "-1": 0}, "capture_of_a_carrier": {"charge_before": -1, "captures": "hole", "zero_phonon_line_eV": 2.81, "relaxation_energy_eV": 0.42, "mean_phonon_energy_meV": 34, "huang_rhys_factor": null, "classical_barrier_to_nonradiative_capture_eV": null, "emission_peak_if_radiative_eV": 2.39, "emission_width_at_300_K_eV": 0.37}}, "ground_state": {"method": "r²SCAN", "program": "our DFT code", "energy_above_hull_meV_per_atom": 0, "magnetic_order": "none"}, "notes_on_the_results": {"notes": ["Charges from +1 to −1 were calculated, in a supercell of 60 atoms whose images lie 9.6 Å apart. There, at one mean-value k-point, away from Γ, VASP relaxed six defect structures with PBEsol, and then, with r²SCAN, the best at each charge that the defect held. A relaxation stops, often at its first step in the second functional, once it is predicted to gain under 4 meV more in the first or 8 meV in the second, and that gain is counted. One that runs out of steps may have up to 50 meV left. The size correction (after Kumagai and Oba) uses a static permittivity of 3.4 to 5.0 by axis. Of two sites it is on the one that is lowest at a charge of +1, by 1.48 eV in PBEsol. Its other charges were started only there, and on another site its levels may differ.", "Aligned by the mean electrostatic potential, HSE06's valence-band top lies 1.12 eV below r²SCAN's, and its conduction-band bottom 0.56 eV above r²SCAN's, whose gap is 1.75 eV with the supercell's settings. These values leave out spin–orbit coupling, which narrows the ground state's gap by 0.13 eV. Unless it is said below, a deep level stays put while those edges move, so its depth changes by that edge's shift.", "At a charge of 0, with one unpaired electron and 76% of the atoms' spin on one Pt, its nearest Pt (at first 1.88 Å away) moves about 0.05 Å inwards. At a charge of −1, its nearest Pt (at first 1.88 Å away) moves about 0.2 Å inwards.", "Where a closed shell's last filled and first empty orbitals lay close in energy and were at least partly localised, our DFT code relaxed it in r²SCAN both without spin and as a triplet. For the charge of −1, where they lay 0.26 eV apart, the triplet puts an electron into the conduction band, and so isn't counted as a state of the defect; its total energy is 0.50 eV higher than the closed shell's. No state with opposed spins and no net moment was sought.", "At a charge of −1 the defect can capture a hole from the valence-band top, which frees 2.81 eV. The atoms then move, by 3.8 amu^½ Å in mass-weighted distance, and give 0.42 eV to phonons, so the emission peaks at 2.39 eV. Of that relaxation, 0.09 eV is the correction for the cell's size, mostly for the ions' polarisation beyond it. The motion and its forces are only those within the cell. By the forces that set off that motion, the phonons' mean energy is 34 meV. That makes the band 0.28 eV wide at half its height in the cold, and 0.37 eV at 300 K. The classical barrier to capture and the Huang–Rhys factor are too sensitive to the small forces that were left on the initial structure to be given. Any error in HSE06's gap passes into these energies. Stiff modes rule the phonons' mean energy, so a Huang–Rhys factor made from it would be a lower bound. In our tests in GaN, this method's emission peaks were 0.15 to 0.9 eV too low.", "This method gives each carrier all of its band edge's move from r²SCAN to HSE06, or none of it, though a carrier may really take a part. Carriers in a wide orbital are given all of it, which raises the calculated state by 2.2 eV at a charge of +1, and may be too much. So the energy at a charge of +1 turns on that, and isn't settled.", "The charge +1 would be stable if its energy weren't taken to move with the valence-band top from r²SCAN to HSE06. In our runs HSE06 gave about two thirds of such defects a positive charge, so any level near that band may be wrong, and +1 may be stable.", "These numbers aren't settled, and are only for information. With the Fermi level at the valence-band top, the formation energy came out at 2.19 eV at a charge of +1.", "F₂ is taken as no richer than at 1000 K and 1 bar, and all else is at 0 K. With the Fermi level less than 0.10 eV below the conduction-band bottom its energy is below zero, so it would form until it had pushed the Fermi level back."]}, "run_times": {"this_property": ["Our DFT code, r²SCAN single point (10 atoms, 72 k-points): 7 s on 4 vCPUs (AMD EPYC).", "Our DFT code, HSE06 single point with band energies (10 atoms, 105 k-points, bands at 3 k-points): 53 s on 16 vCPUs (AMD EPYC).", "Our DFT code, r²SCAN single point with band energies (10 atoms, 189 k-points, bands at 4 k-points): 26 s on 4 vCPUs (Intel Xeon).", "Our DFT code, r²SCAN DFPT Γ-point phonons, permittivity and Born charges with their ground state (10 atoms, 5×5×5 k-mesh, further k-points of its own for the field's response): 24 s on 16 vCPUs (AMD EPYC).", "pydefect, finite-size charge corrections, 8 runs: 2 to 4 s each on 4 vCPUs (AMD EPYC), summing to 24 s.", "Our DFT code, r²SCAN relaxation of a supercell's atoms, to compare its spins, 2 runs (59 atoms, 1 k-point): 2.8 min (5 steps) and 6.2 min (spin-polarised, 7 steps) on 4 vCPUs (Intel Xeon).", "Its runs, timed or not, include those on the perfect crystal, and any on an element, but not those behind its hull of competing phases."]}}